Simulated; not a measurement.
{"formula": "BaCoO3", "space_group": "P6_3/mmc", "property": "refractive index and optical absorption", "method": {"name": "r²SCAN+U by independent particles, moved to HSE06's gap, without excitons, local fields, phonons or spin–orbit coupling", "program": "dft", "known_error": "We have no test on magnets, and in our tests on 54 other crystals with direct gaps over 1.2 eV, it missed the refractive index measured below the gap by 3% on average."}, "notes": ["In a magnet one shift for all transitions is crude, and those within an ion's own shell, which colour many such crystals, are missing.", "The onsets share the error of HSE06's gap. In our tests on 44 magnetic insulators of 3d metals, HSE06 missed the measured gap, mostly an edge of absorption, by 0.7 eV on average, and was usually too wide.", "The remaining notes are on the crystal's structure and ground state.", "In our tests on oxides, the gap in r²SCAN with a U missed measured ones by 0.5 eV on average, and was about as often too wide as too narrow.", "r²SCAN+U can choose the wrong magnetic order, or give one to a crystal that really has none."], "caution": "Some of these results are doubtful; see the notes after them.", "values": {"refractive_index_at_long_wavelengths": 2.32, "electronic_permittivity": 5.38, "refractive_index_at_589_nm": 2.47, "refractive_index_at_589_nm_by_polarisation": {"across c": 2.35, "along c": 2.71}, "birefringence_at_long_wavelengths": 0.285, "birefringence_at_589_nm": 0.369, "abbe_number": null, "onset_of_direct_absorption_at_1_per_μm_eV": 3.03, "onset_above_band_gap_eV": 0.32, "onset_of_direct_absorption_at_10_per_μm_eV": 3.14, "direct_absorption_at_589_nm_per_μm": 0, "efficiency_of_an_ideal_solar_cell_0.5_μm_thick_by_direct_absorption_percent": 5.0}, "structure": {"cell": {"a": 5.668, "c": 4.76}, "sites": [["Ba", "2c", "1/3", "2/3", 0.25], ["Co", "2a", 0, 0, 0], ["O", "6h", 0.8523, 0.7046, 0.25]], "relaxed_in": "r²SCAN+U (U = 2.3 eV on Co)", "starting_structure": "a calculated one from the Materials Project"}, "ground_state": {"method": "r²SCAN+U", "program": "dft", "energy_above_hull_meV_per_atom": 0, "magnetic_order": "ferromagnetic", "kind_of_order_is_decided_in_this_method": false}, "notes_on_the_results": {"notes": ["Every transition is moved up by 1.30 eV, which makes the least direct gap 2.74 eV, as in HSE06. The band gap in HSE06 is 2.70 eV, and without phonons nothing is absorbed between the two.", "The transition across r²SCAN+U's least direct gap, at Γ, is forbidden or nearly so: its Kane energy 2|p|²/m is under 0.01 eV. The first transition at that point whose mean Kane energy is 1 eV or more lies 1.07 eV higher.", "Some polarisation reaches 1 per μm at 2.82 eV, and at 3.08 eV all of them do, a spread of 0.25 eV. By axis, it is first reached at 2.89 eV across c and 3.08 eV along c.", "Up to 10 eV, the mean ε₂, smoothed, has peaks of 2.5 at 3.3 eV, 7.6 at 4.2 eV and 7.6 at 5.5 eV.", "The mean index rises by 0.1500 from 656 to 486 nm, for an Abbe number of 9.8, which doesn't count, since the crystal absorbs at or near those wavelengths.", "Sunlight (AM1.5G) offers 4.0 mA/cm² above the band gap of 2.70 eV, of which a film 500 nm thick on a mirror, with no reflection at its front, absorbs 2.3. With only the radiative loss of a perfect absorber with that gap, a film's efficiency would be 5.0%.", "The order of its spins splits polarisations that the given structure makes alike, so the spread of the onsets is unsure, and the birefringence may owe something to that order.", "The remaining notes are on the crystal's structure and ground state.", "The magnetic order is undecided, since the lowest states are too close to rank with confidence.", "The gap depends on the order: in r²SCAN+U and on the same k-points, another state, with opposed spins and no net moment, has a gap that is 0.05 eV wider."]}, "run_times": {"this_property": ["HSE06 single point with band energies (10 atoms, 75 k-points, bands at 2 k-points, spin-polarised): 3.8 min on 16 vCPUs (Intel Xeon).", "r²SCAN+U single point with independent-particle optics, 2 runs (10 atoms, 300 k-points, spin-polarised): 64 s (1 k-point for the optics, 34 empty bands) and 21 min (50 empty bands) on 4 vCPUs (Intel Xeon).", "Together these used 2.5 vCPU-hours."]}}